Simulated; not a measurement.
{"formula": "La5AgTi2O7S5", "space_group": "Pnma", "property": "Bader charges", "method": {"name": "r²SCAN, with Bader's analysis of the density", "program": "our DFT code", "known_error": "In our tests on over 100 crystals, our DFT code's and VASP's mean charges of an element differed by 0.01 e in the median, and by about 0.3 e at most, in perchlorates, where our DFT code's match a calculation with all the electrons."}, "notes": ["Sites are numbered by element in the order of the structure's list, and are given only where an element's atoms differ by 0.05 e or more.", "A Bader charge is not an oxidation state: in a salt it's usually smaller, and in an alloy it also counts how the atoms share the space.", "Our own script averages the atoms' charges, and gives any maximum of the density on a bond between two like atoms of a non-metal or metalloid to those atoms.", "The remaining notes are on the crystal's structure and ground state.", "r²SCAN puts Cu's and Ag's filled d levels too high, so such a compound's gap is typically 0.8 to 1.5 eV too narrow, and can close."], "structure": {"cell": {"a": 19.598, "b": 3.969, "c": 18.456}, "sites": [["Ag", "4c", 0.137, 0.25, 0.1528], ["La", "4c", 0.0399, 0.25, 0.8039], ["La", "4c", 0.1822, 0.25, 0.4705], ["La", "4c", 0.309, 0.25, 0.2147], ["La", "4c", 0.3934, 0.25, 0.4978], ["La", "4c", 0.4884, 0.25, 0.1229], ["Ti", "4c", 0.1968, 0.25, 0.886], ["Ti", "4c", 0.3773, 0.25, 0.8314], ["O", "4c", 0.107, 0.25, 0.9229], ["O", "4c", 0.1192, 0.25, 0.3463], ["O", "4c", 0.1708, 0.25, 0.7921], ["O", "4c", 0.2946, 0.25, 0.8936], ["O", "4c", 0.3001, 0.25, 0.401], ["O", "4c", 0.4287, 0.25, 0.2463], ["O", "4c", 0.4691, 0.25, 0.8061], ["S", "4c", 0.0254, 0.25, 0.0894], ["S", "4c", 0.129, 0.25, 0.62], ["S", "4c", 0.2199, 0.25, 0.0415], ["S", "4c", 0.3167, 0.25, 0.7211], ["S", "4c", 0.432, 0.25, 0.9669]], "relaxed_in": "r²SCAN", "starting_structure": "a measured one from the Crystallography Open Database"}, "values": {"mean_charges_e": {"Ag": 0.33, "La": 2.06, "Ti": 2.23, "O": -1.29, "S": -1.21}, "charges_of_unlike_sites_e": {"La1": 2.12, "La2": 2.04, "La3": 2.07, "La4": 2.03, "La5": 2.05, "Ti1": 2.27, "Ti2": 2.2, "O1": -1.29, "O2": -1.28, "O3": -1.25, "O4": -1.29, "O5": -1.31, "O6": -1.35, "O7": -1.28, "S1": -1.24, "S2": -1.29, "S3": -1.24, "S4": -1.04, "S5": -1.26}, "mean_basin_volumes_Å3": {"Ag": 20.6, "La": 19.2, "Ti": 7.5, "O": 13.3, "S": 26.8}}, "ground_state": {"method": "r²SCAN", "program": "our DFT code", "energy_above_hull_meV_per_atom": 0, "magnetic_order": "none"}, "run_times": {"this_property": ["Our DFT code, r²SCAN single point with Bader charges (80 atoms, 32 k-points): 1.7 min on 16 vCPUs (AMD EPYC)."]}}